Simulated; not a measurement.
{"formula": "Si2ON2", "space_group": "Cmc2_1", "property": "point defect", "of": {"defect": "V on Si's site"}, "method": {"name": "DD-RSH-CAM supercell at one k-point, with the atoms relaxed from where r²SCAN left them after a search in PBEsol, and corrected for its size, with r²SCAN's changes of energy in a larger supercell of 160 atoms", "program": "Our DFT code for the hybrid's energies, with VASP 6.6.1 for the search and the defect's orbitals, our DFT code for the band gap and the permittivities, and pydefect 0.10.1 for the correction", "known_error": "Only four levels of V to Ni in semiconductors were checked, which were 0.5 eV from measured ones on average and up to 1.2; those tests had no larger supercell and no relaxation in the hybrid. This method failed a later check on 3d metals on a host atom's site, though it would have passed without the cases in Ge. It missed 4 of 13 measured levels, and we allowed at most a fifth. With each missed one put at a band edge, it was off by 27% of the gap on average, and a guess of mid-gap by 28%. That leaves out 32 more, which it hadn't settled or hadn't been run for. Of the 8 in hosts other than Ge it missed 1, and was off by 19%, against that guess's 23%. Those checks against measurement, and any on this hybrid's levels in the notes, took its energies from VASP, and weren't repeated with our DFT code's, which are used here."}, "notes": ["Charges from +1 to −3 were calculated, in a supercell of 80 atoms whose images lie 10.5 Å apart. There, at one mean-value k-point, away from Γ, VASP relaxed 39 defect structures with PBEsol, and then, with r²SCAN, the best at each charge that the defect held. A relaxation stops, often at its first step in the second functional, once it is predicted to gain under 4 meV more in the first or 8 meV in the second, and that gain is counted. One that runs out of steps may have up to 50 meV left. The size correction (after Kumagai and Oba) uses a static permittivity of 5.3 to 6.4 by axis.", "Where V has a partly filled d or f shell, its levels are less sure, since its starting structures and spins come from semilocal functionals, and a hybrid too can misplace such a shell.", "Only the nearest neighbours are listed, so longer bonds may be left out.", "The remaining notes are on the crystal's structure and ground state.", "The gap in r²SCAN is typically 20 to 30% too narrow, by our tests."], "caution": "Some of these results are doubtful; see the notes after them.", "structure": {"cell": {"a": 8.885, "b": 5.501, "c": 4.856}, "sites": [["Si", "8b", 0.1768, 0.1506, 0], ["O", "4a", 0, 0.2108, 0.0513], ["N", "8b", 0.2183, 0.1241, 0.6552]], "relaxed_in": "r²SCAN", "starting_structure": "a measured one from the Crystallography Open Database"}, "values": {"host_band_gap_eV": 8.14, "stable_charges": [1, 0, -1, -2], "transition_levels": [{"charges": "+1/0", "above_valence_band_eV": 1.86, "below_conduction_band_eV": 6.28}, {"charges": "0/-1", "above_valence_band_eV": 3.67, "below_conduction_band_eV": 4.48}, {"charges": "-1/-2", "above_valence_band_eV": 7.29, "below_conduction_band_eV": 0.86}], "capture_of_a_carrier": {"charge_before": 0, "captures": "electron", "zero_phonon_line_eV": 4.48, "relaxation_energy_eV": 1.06, "mean_phonon_energy_meV": 119, "huang_rhys_factor": 8.9, "classical_barrier_to_nonradiative_capture_eV": 2.74, "emission_peak_if_radiative_eV": 3.41, "emission_width_at_300_K_eV": 0.85}}, "ground_state": {"method": "r²SCAN", "program": "our DFT code", "energy_above_hull_meV_per_atom": 0, "magnetic_order": "none"}, "notes_on_the_results": {"notes": ["VASP then relaxed the perfect cell and five of the defect's structures in DD-RSH-CAM, on the same lattice. The perfect cell's atoms moved by up to 0.09 Å, which gained 0.27 eV, and the defect's structures were given the same moves beforehand. The valence-band top is the perfect cell's highest level, moved by r²SCAN's step from its k-point to the true top. The gap of 8.14 eV is DD-RSH-CAM's by our DFT code on r²SCAN's structure, less the 0.10 eV by which relaxing narrowed it at the cell's k-point. DD-RSH-CAM's share of exact exchange falls from 100% at short range to 31% at long range, which is the inverse of the crystal's electronic permittivity, and is half way between at 0.3 Å. Our DFT code then relaxed each of VASP's DD-RSH-CAM supercells further, with its own PAW files, starting from VASP's spins, and sought no other spin. The hybrid's structures, energies and forces, the potentials for its size corrections and the perfect cell's moves, gain and levels are all our DFT code's. VASP's runs give only the shapes and heights of the defect's orbitals, which decide whether a state counts, and the atoms' shares of the spin.", "With r²SCAN, VASP also relaxed the states that are stable or nearly so in a larger supercell, of 160 atoms whose images lie 13.2 Å apart, and corrected them likewise. That changed their energies by −0.02 eV at +1, −0.03 eV at 0, −0.08 eV at −1 and −0.13 eV at −2. DD-RSH-CAM wasn't run in that cell, and its energies at those charges are given the same changes.", "As the Fermi level rises through the gap, the defect's charge goes from +1 to 0, then −1, then −2. (+1/0) lies 1.86 eV above the valence-band top and 6.28 eV below the conduction-band bottom. (0/−1) lies 3.67 eV above the valence-band top and 4.48 eV below the conduction-band bottom. (−1/−2) lies 7.29 eV above the valence-band top and 0.86 eV below the conduction-band bottom.", "Counting from the valence-band top, the study from r²SCAN's energies, in HSE06's gap of 6.6 eV, has (+1/0) at 2.07 eV; (0/−1) at 3.63 eV; (−1/−2) at 6.42 eV. That puts (+1/0) 4.54 eV, (0/−1) 2.98 eV and (−1/−2) 0.18 eV below HSE06's conduction-band bottom.", "At a charge of +1, it has 1 O at 1.70 Å and 3 N at 1.76 Å, where Si had 1 O at 1.61 Å and 3 N at 1.72 Å. At a charge of 0, with one unpaired electron and 94% of the atoms' spin on one V, it has 1 O at 1.74 Å and 3 N at 1.83 Å, where Si had 1 O at 1.61 Å and 3 N at 1.72 Å. At a charge of −1, with two unpaired electrons and 97% of the atoms' spin on one V, it has 1 O at 1.80 Å and 3 N at 1.92 to 1.94 Å, where Si had 1 O at 1.61 Å and 3 N at 1.72 Å. At a charge of −2, with three unpaired electrons and 98% of the atoms' spin on one V, it has 1 O at 1.92 Å and 3 N at 2.05 Å, where Si had 1 O at 1.61 Å and 3 N at 1.72 Å, and lies 0.3 Å off the site, and one O atom has moved 0.7 Å away from the defect's site.", "At a charge of 0 the defect can capture an electron from the conduction-band bottom, which frees 4.48 eV. The atoms then move, and give 1.06 eV to phonons, so the emission peaks at 3.41 eV. Of that relaxation, 0.30 eV is the correction for the cell's size, mostly for the ions' polarisation beyond it. The motion and its forces are only those within the cell. By the forces that set off that motion, the phonons' mean energy is 119 meV, and so the Huang–Rhys factor is 8.9. That makes the band 0.84 eV wide at half its height in the cold, and 0.85 eV at 300 K. The two states' parabolas cross 2.7 eV up, which is the classical barrier to capture without light. Any error in DD-RSH-CAM's gap passes into these energies. Stiff modes rule the phonons' mean energy, so the Huang–Rhys factor is a lower bound. This isn't the light of a transition within V's own d or f shells, which wasn't calculated. This hybrid's light wasn't checked against measurement.", "In the study in r²SCAN, the last electron at a charge of −2 is bound hardly more deeply, if at all, than one that traps itself in the perfect crystal, which gains perhaps 0.17 eV with its self-interaction avoided. So it may belong or pass to the host, and that charge may not be stable. In our tests on nine oxides of Zn, Cd or main-group metals, DD-RSH-CAM's gap was always wider than the measured one, by 0.7 eV on average. So this gap may be too wide, and levels may lie nearer one edge or both than is given.", "The functionals r²SCAN, HSE06 and DD-RSH-CAM agree that this defect can turn positive (a donor level) or negative (an acceptor level), and that it is stable at a charge of +1, 0, −1 and −2. A level counts here however deep it is, and needn't dope the crystal. Of the levels that can be compared, (0/−1) differs most: r²SCAN, HSE06 and DD-RSH-CAM put it 55%, 49% and 45% of the way up their gaps, and differ by 10% of the gap. These results aren't independent: each hybrid starts from r²SCAN's structures and spins and tries no other charge, and r²SCAN takes HSE06's band edges."]}, "run_times": {"this_property": ["Our DFT code, r²SCAN DFPT permittivity and Born charges with their ground state (10 atoms, 72 k-points, further k-points of its own for the field's response): 9 s on 4 vCPUs (AMD EPYC).", "Our DFT code, RPA@r²SCAN dielectric matrix at one q-point with its ground state (10 atoms, 6 k-points, 1,065 empty bands, 150 eV screening cutoff): 17 s on 16 vCPUs (AMD EPYC).", "Our DFT code, DD-RSH-CAM single point (10 atoms, 60 k-points): 16 s on 16 vCPUs (AMD EPYC).", "Our DFT code, DD-RSH-CAM's screened stand-in single point with band energies (10 atoms, 60 k-points, bands at 2 k-points): 23 s on 16 vCPUs (AMD EPYC).", "Our DFT code, r²SCAN single point (10 atoms, 72 k-points): 4 s on 4 vCPUs (AMD EPYC).", "Our DFT code, HSE06 single point with band energies (10 atoms, 60 k-points, bands at 2 k-points): 28 s on 16 vCPUs (AMD EPYC).", "Our DFT code, r²SCAN single point with band energies (10 atoms, 180 k-points, bands at 4 k-points): 5 s on 4 vCPUs (AMD EPYC).", "Our DFT code, r²SCAN DFPT Γ-point phonons, permittivity and Born charges with their ground state (10 atoms, 72 k-points, further k-points of its own for the field's response): 14 s on 16 vCPUs (AMD EPYC).", "pydefect, finite-size charge corrections, 55 runs: 1 to 5 s each on 4 vCPUs, summing to 2.3 min.", "Our DFT code, DD-RSH-CAM single point of a supercell, 2 runs (80 atoms, 1 k-point): 4.1 min and 4.7 min (spin-polarised) on 4 vCPUs (Intel Xeon).", "Our DFT code, DD-RSH-CAM further relaxation of a supercell's atoms, 6 runs (80 atoms, 1 k-point): from 11 min (2 steps) to 1.7 h (spin-polarised, 5 steps) on 4 vCPUs (Intel Xeon), summing to 5.4 h.", "Its runs, timed or not, include those on the perfect crystal, and the semilocal search for the defect's structures."]}}